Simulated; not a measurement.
{"material": "amorphous SiO₂/largely crystalline HfO₂ with an oxide layer of 50% Gd and 50% Nb", "family": "dipole layers between amorphous silica and largely crystalline hafnia", "design": {"dopant": "Nb", "codopant": "Gd", "share": 50}, "added_cations_1e14_per_cm2": {"Gd": 3.63, "Nb": 3.63}, "method": "Learned potentials made this structure. NEP89 quenched the two films, and PET-MAD relaxed them, and then, with every mass set to 25 u, melted the middle of the stack at 5000 K, held it at 3200 K for 4.5 ps, cooled it to 1400 K in 9 ps and then to 100 K, and relaxed it. r²SCAN in VASP at 420 eV (PAW, Γ point, dipole correction) then relaxed it for up to 12 steps, towards 0.12 eV/Å. Atoms tagged 0 stayed where the potentials put them, and those tagged 2 moved as one body. A threshold shift is the vacuum step of a blank, which is the same stack with a layer of HfO₂, less this stack's. The learned potential is poor for open 4f shells, so it melted Y in place of Gd, and only the DFT relaxation tells the two apart. There Gd is trivalent, with its 4f electrons held in the core, so their levels are left out of the gap. Our DFT code has no PAW file of Eu, Gd or Yb with 4f in the core, so VASP calculated these cells. The undoped ones are our DFT code's.", "check_against_measurements": "This method missed its check: for six elements, differences between mean shifts were 0.32 V off, where 0.25 was allowed and predicting no change gives 0.44. That supports a large change's direction, and not its size. The other quantities are unchecked. Measured with Gd alone, in other stacks: about −0.35 V from a cap of unknown dose, though +0.11 V without the gate's silicon overlayer (Caraveo-Frescas et al., Applied Physics Letters, 2012). No measured shift was compared for Nb.", "limits": "There is no silicon channel, gate metal or fixed charge, and the layer was put at the interface by hand. The potentials have no explicit long-range electrostatics. PET-MAD's energies favour large dipoles more than r²SCAN's do, so it probably exaggerates differences between layers. The slab's free faces can set its gap. The melt's height is fixed by an assumed volume for each oxide, which the added thickness mostly repeats.", "note": "This is one small glass. Its step scatters from glass to glass by 0.6 to 1.2 V, depending on the layer, so only the mean of many is a prediction. A state's shares are of its weight inside VASP's PAW spheres, and another division would give other shares.", "zero_of_the_shifts": "The blank only adds HfO₂ to HfO₂, which should shift nothing, yet its vacuum step lies 0.26 ± 0.05 V from that of the stack with no layer, for an unknown cause. So the zero of these shifts is unsure by about that much, and those from the blank were mostly more negative than the measured ones. This layer's mean shift is negative from the blank and positive from the stack with no layer, so the calculation doesn't show which way it moves a threshold.", "threshold_shift_of_all_cells_V": {"mean": -0.213, "standard_error": 0.074, "cells": 127, "mean_from_the_stack_with_no_layer": 0.05}, "r2SCAN": {"vacuum_step_hafnia_less_silica_eV": -1.345, "slab_gap_eV": 3.812, "highest_filled_state_shares": {"Si": 0.0, "O": 0.93, "Hf": 0.03, "Nb": 0.02, "Gd": 0.02}, "lowest_empty_state_shares": {"Si": 0.01, "O": 0.16, "Hf": 0.02, "Nb": 0.78, "Gd": 0.03}, "threshold_shift_V": -0.135, "largest_force_left_eV_per_angstrom": 0.999, "dopants": {"Gd": {"effective_coordination_number": 5.62, "oxygen_bond_angstrom": 2.299, "share_of_its_oxygens_on_Si": 0.18, "share_of_its_oxygens_on_Hf": 0.64}, "Nb": {"effective_coordination_number": 4.1, "oxygen_bond_angstrom": 1.91, "share_of_its_oxygens_on_Si": 0.44, "share_of_its_oxygens_on_Hf": 0.28}}, "Si_O_Si_bridges": 43, "oxygens_on_one_Si": 10, "O_O_bonds": 0}, "structure_from_the_learned_potentials": {"cell_angstrom": [10.5, 10.5, 30.0], "elements": "Si O Si O O O O O O Si O O Si O O O Si O O O Si O O O Si O O O O O Si O Si Si Si Si Si Si O O O O O Si Si O O O Si O O Si O Si Si O O Si O Si O O O O Si O O O O O Si O O Hf O O O O O O O O Hf Hf O Hf O O Hf O O O O O O O O O Hf Hf Hf Hf Hf Hf Hf O Hf O O O O O Hf Hf Hf Hf O O O Hf O O O Hf O O O Hf O O O O O Hf Hf O O O O Hf O Hf O O Nb Nb O O O O O Nb O O Gd O O Nb O Gd Gd O O O O Gd O O", "tags": "001010011000010001111111000001010000111000110110110101100110010001101110211221221112112121212112221212111221111211212211222211222212122112121221111111111111111111111111", "positions_angstrom": [[4.132, 8.754, 6.115], [2.688, 8.373, 5.414], [9.04, 0.321, 12.956], [7.721, 10.191, 6.477], [8.376, 9.565, 12.142], [3.812, 10.216, 6.723], [1.936, 1.716, 6.234], [2.11, 3.466, 10.432], [4.376, 7.914, 12.66], [5.612, 3.394, 6.827], [0.353, 2.418, 8.324], [10.269, 0.332, 6.83], [8.254, 7.881, 8.651], [9.142, 2.811, 10.497], [8.756, 3.938, 8.086], [3.432, 5.638, 8.534], [9.342, 2.672, 8.917], [1.935, 0.714, 10.764], [0.297, 6.156, 15.0], [6.747, 1.447, 10.235], [3.052, 7.641, 11.815], [2.453, 4.042, 14.639], [6.619, 3.618, 11.075], [1.349, 5.986, 9.896], [0.407, 1.832, 6.785], [3.043, 1.366, 8.503], [9.001, 9.326, 8.634], [4.945, 4.82, 6.404], [0.233, 7.231, 5.735], [0.588, 4.578, 12.218], [9.237, 6.753, 6.174], [3.293, 7.83, 10.197], [8.638, 3.799, 6.459], [2.546, 6.866, 9.159], [3.883, 5.871, 6.979], [1.753, 7.31, 6.261], [1.7, 4.944, 11.11], [5.143, 0.108, 17.022], [4.286, 2.265, 10.506], [9.83, 2.774, 5.958], [2.514, 5.866, 6.083], [5.71, 3.415, 8.432], [0.122, 0.372, 12.602], [1.097, 10.033, 11.577], [7.04, 8.724, 6.258], [6.529, 0.352, 16.246], [0.02, 9.01, 10.822], [8.46, 1.379, 8.439], [5.724, 2.726, 9.95], [8.18, 1.664, 12.58], [4.424, 7.41, 7.004], [9.133, 8.331, 11.371], [5.634, 8.903, 5.453], [8.216, 6.675, 13.583], [7.72, 2.374, 11.196], [9.16, 6.843, 7.796], [8.917, 5.226, 5.746], [2.746, 1.973, 10.031], [8.209, 7.604, 10.23], [3.354, 1.25, 6.935], [6.888, 8.104, 7.779], [2.669, 6.035, 11.998], [7.098, 3.296, 6.162], [4.581, 2.198, 6.423], [8.854, 0.055, 7.589], [2.08, 8.898, 12.216], [6.117, 9.023, 14.299], [1.863, 7.658, 7.88], [9.304, 7.12, 12.461], [8.215, 5.135, 14.136], [5.452, 7.577, 13.792], [8.114, 7.74, 5.511], [9.184, 1.57, 24.532], [6.895, 1.658, 19.332], [0.136, 5.117, 20.532], [6.375, 1.568, 24.582], [9.185, 5.072, 24.53], [5.582, 0.018, 18.606], [1.445, 3.319, 22.771], [3.94, 8.569, 24.533], [5.387, 8.636, 20.442], [0.112, 8.551, 20.749], [1.546, 8.628, 19.247], [10.479, 10.317, 24.159], [8.289, 3.205, 18.876], [4.208, 3.392, 20.382], [3.935, 1.575, 24.528], [5.73, 3.339, 18.795], [7.812, 1.57, 23.059], [5.376, 1.572, 20.652], [3.976, 6.818, 22.573], [2.894, 10.328, 18.945], [9.191, 8.571, 24.533], [2.961, 3.142, 18.82], [7.741, 8.617, 17.109], [3.932, 5.073, 24.534], [6.374, 5.068, 24.584], [3.97, 3.326, 22.573], [6.891, 5.076, 19.103], [5.229, 6.819, 24.159], [6.985, 8.546, 19.115], [2.564, 5.07, 23.057], [9.558, 3.344, 20.504], [9.546, 6.813, 20.484], [4.235, 6.819, 20.439], [6.695, 3.32, 22.77], [10.482, 6.819, 24.155], [8.178, 6.828, 18.983], [1.391, 1.465, 17.096], [8.078, 1.643, 20.957], [0.47, 3.166, 18.989], [9.221, 3.318, 22.576], [1.46, 5.096, 18.77], [1.587, 1.506, 19.318], [7.812, 5.07, 23.059], [4.222, 10.333, 20.47], [9.224, 10.318, 22.575], [1.125, 5.07, 24.58], [8.071, 8.554, 20.873], [9.489, 10.32, 20.494], [1.125, 1.568, 24.586], [6.381, 8.571, 24.585], [6.698, 10.318, 22.767], [5.224, 3.32, 24.157], [2.762, 5.236, 17.21], [4.913, 6.812, 15.076], [6.7, 6.821, 22.772], [5.232, 10.318, 24.157], [1.448, 10.32, 22.771], [3.975, 10.316, 22.576], [0.346, 10.328, 18.965], [9.225, 6.821, 22.573], [2.888, 5.048, 20.799], [2.567, 8.571, 23.059], [2.561, 1.57, 23.06], [2.866, 1.566, 20.93], [4.038, 1.227, 16.689], [1.451, 6.821, 22.765], [5.411, 5.13, 20.54], [10.475, 3.318, 24.159], [0.105, 1.542, 20.801], [7.817, 8.57, 23.06], [1.132, 8.568, 24.582], [2.855, 8.644, 20.937], [7.146, 4.227, 15.524], [0.779, 4.585, 14.161], [8.434, 7.66, 14.882], [10.319, 3.224, 14.891], [4.294, 9.292, 16.639], [2.153, 10.399, 14.778], [10.474, 4.863, 17.353], [7.536, 9.424, 15.415], [7.915, 2.707, 16.059], [0.309, 6.997, 18.728], [9.514, 6.696, 16.788], [1.774, 8.656, 17.089], [7.501, 5.319, 17.004], [2.388, 10.374, 16.466], [8.034, 10.414, 19.07], [3.465, 3.364, 16.415], [9.954, 2.799, 16.954], [5.58, 6.842, 18.616], [2.86, 6.995, 19.013], [8.078, 5.016, 20.84], [8.834, 0.03, 14.562], [3.845, 7.104, 16.916], [5.374, 3.883, 15.502], [6.711, 6.887, 13.029]]}, "structure_after_r2SCAN": {"cell_angstrom": [10.5, 10.5, 30.0], "elements": "Si O Si O O O O O O Si O O Si O O O Si O O O Si O O O Si O O O O O Si O Si Si Si Si Si Si O O O O O Si Si O O O Si O O Si O Si Si O O Si O Si O O O O Si O O O O O Si O O Hf O O O O O O O O Hf Hf O Hf O O Hf O O O O O O O O O Hf Hf Hf Hf Hf Hf Hf O Hf O O O O O Hf Hf Hf Hf O O O Hf O O O Hf O O O Hf O O O O O Hf Hf O O O O Hf O Hf O O Nb Nb O O O O O Nb O O Gd O O Nb O Gd Gd O O O O Gd O O", "tags": "001010011000010001111111000001010000111000110110110101100110010001101110211221221112112121212112221212111221111211212211222211222212122112121221111111111111111111111111", "positions_angstrom": [[4.132, 8.754, 6.115], [2.688, 8.373, 5.414], [9.151, 0.278, 12.82], [7.721, 10.191, 6.477], [8.478, 9.527, 12.022], [3.812, 10.216, 6.723], [1.936, 1.716, 6.234], [2.139, 3.448, 10.439], [4.544, 7.832, 12.566], [5.612, 3.394, 6.827], [0.353, 2.418, 8.324], [10.269, 0.332, 6.83], [8.254, 7.881, 8.651], [9.156, 2.814, 10.496], [8.756, 3.938, 8.086], [3.432, 5.638, 8.534], [9.342, 2.672, 8.917], [2.044, 0.65, 10.723], [0.495, 6.355, 14.968], [6.766, 1.44, 10.218], [3.164, 7.606, 11.805], [2.426, 4.077, 14.841], [6.643, 3.609, 11.077], [1.371, 5.978, 9.934], [0.407, 1.832, 6.785], [3.043, 1.366, 8.503], [9.001, 9.326, 8.634], [4.945, 4.82, 6.404], [0.233, 7.231, 5.735], [0.678, 4.547, 12.284], [9.237, 6.753, 6.174], [3.33, 7.812, 10.18], [8.638, 3.799, 6.459], [2.546, 6.866, 9.159], [3.883, 5.871, 6.979], [1.753, 7.31, 6.261], [1.756, 4.929, 11.136], [5.683, 0.385, 16.984], [4.318, 2.27, 10.498], [9.83, 2.774, 5.958], [2.514, 5.866, 6.083], [5.71, 3.415, 8.432], [0.218, 0.37, 12.446], [1.218, 9.958, 11.518], [7.04, 8.724, 6.258], [6.869, 0.487, 15.898], [0.156, 8.878, 10.807], [8.46, 1.379, 8.439], [5.75, 2.732, 9.946], [8.233, 1.609, 12.544], [4.424, 7.41, 7.004], [9.235, 8.239, 11.343], [5.634, 8.903, 5.453], [8.32, 6.552, 13.624], [7.74, 2.36, 11.189], [9.16, 6.843, 7.796], [8.917, 5.226, 5.746], [2.786, 1.959, 10.031], [8.272, 7.546, 10.217], [3.354, 1.25, 6.935], [6.888, 8.104, 7.779], [2.75, 6.003, 11.994], [7.098, 3.296, 6.162], [4.581, 2.198, 6.423], [8.854, 0.055, 7.589], [2.219, 8.884, 12.235], [6.277, 8.94, 14.222], [1.863, 7.658, 7.88], [9.357, 7.053, 12.46], [8.467, 5.025, 14.16], [5.571, 7.508, 13.762], [8.114, 7.74, 5.511], [9.872, 1.93, 24.613], [7.63, 2.045, 19.28], [0.765, 5.572, 20.705], [7.063, 1.928, 24.663], [9.873, 5.432, 24.61], [6.302, 0.395, 18.503], [2.133, 3.679, 22.851], [4.629, 8.928, 24.614], [6.01, 9.005, 20.44], [0.735, 8.943, 20.878], [2.149, 9.012, 19.405], [11.168, 10.677, 24.239], [9.08, 3.6, 19.108], [4.933, 3.678, 20.447], [4.624, 1.935, 24.609], [6.483, 3.745, 18.975], [8.501, 1.93, 23.14], [6.099, 1.853, 20.622], [4.664, 7.178, 22.654], [3.541, 10.644, 19.078], [9.879, 8.931, 24.613], [3.883, 3.131, 18.859], [8.081, 8.855, 17.109], [4.62, 5.432, 24.614], [7.062, 5.428, 24.664], [4.658, 3.686, 22.654], [7.493, 5.479, 19.27], [5.918, 7.179, 24.24], [7.589, 8.966, 19.153], [3.252, 5.43, 23.138], [10.315, 3.736, 20.663], [10.108, 7.234, 20.574], [4.855, 7.144, 20.518], [7.384, 3.679, 22.85], [11.17, 7.179, 24.235], [8.737, 7.209, 19.03], [2.012, 1.864, 17.233], [8.756, 1.955, 21.006], [1.346, 3.64, 19.238], [9.91, 3.678, 22.656], [1.997, 5.644, 18.959], [2.322, 1.87, 19.437], [8.5, 5.43, 23.139], [4.887, 10.699, 20.562], [9.912, 10.678, 22.656], [1.814, 5.43, 24.661], [8.698, 8.919, 20.936], [10.13, 10.723, 20.585], [1.813, 1.928, 24.667], [7.07, 8.931, 24.665], [7.387, 10.678, 22.847], [5.913, 3.68, 24.237], [3.32, 5.453, 17.453], [4.918, 6.852, 15.054], [7.388, 7.18, 22.853], [5.92, 10.678, 24.238], [2.137, 10.68, 22.851], [4.663, 10.676, 22.656], [1.003, 10.723, 19.074], [9.913, 7.181, 22.653], [3.545, 5.335, 20.801], [3.256, 8.93, 23.14], [3.249, 1.93, 23.14], [3.565, 1.905, 21.06], [4.552, 1.474, 16.639], [2.139, 7.181, 22.845], [6.058, 5.494, 20.709], [11.164, 3.678, 24.24], [0.793, 1.916, 20.887], [8.505, 8.93, 23.141], [1.82, 8.928, 24.662], [3.521, 8.992, 21.048], [7.822, 3.995, 15.819], [0.791, 4.681, 14.256], [8.544, 7.544, 14.92], [10.086, 3.534, 15.193], [4.793, 9.551, 16.759], [2.458, 10.605, 14.881], [11.044, 5.231, 17.533], [7.77, 9.388, 15.294], [8.248, 2.535, 17.031], [0.844, 7.418, 18.862], [9.908, 6.964, 16.883], [2.316, 8.927, 17.252], [8.102, 5.412, 17.085], [2.881, 10.66, 16.564], [8.721, 10.735, 19.101], [3.897, 3.608, 16.486], [10.561, 3.09, 17.341], [6.13, 7.106, 18.732], [3.386, 7.332, 19.178], [8.737, 5.455, 20.96], [9.098, -0.066, 14.412], [4.339, 7.381, 17.059], [6.008, 3.967, 15.719], [6.802, 6.694, 13.096]]}, "run_times": ["melt and quench of 2 cells with the learned potential PET-MAD, 64 runs (168 atoms): 2,176 to 6,065 s each on 4 vCPUs (AMD EPYC, Intel Xeon).", "r²SCAN relaxation in VASP, 128 runs (168 atoms): 936 to 8,833 s each on 16 vCPUs (AMD EPYC, Intel Xeon).", "HSE06 single point in VASP, 4 runs (168 atoms): 1,689 to 2,091 s each on 16 vCPUs (AMD EPYC)."]}